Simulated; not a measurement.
{"formula": "AgCuNi2F8", "space_group": "Cmmm", "property": "surface energy and work function", "of": {"face": "(1 1 0)", "termination": "half a plane of AgCu, with 2 F at 0.97 Å beneath it as cut"}, "method": {"name": "r²SCAN on a slab", "program": "dft", "known_error": "In our r²SCAN tests on four faces of Fe and Ni, work functions were 0.25 to 1.0 eV too low, and Fe's mean surface energy matched measurement; other magnets' are untested."}, "notes": ["The slab was started in the crystal's magnetic order, and no other was tried at the face.", "The surface stress is rough: in our test on one face of a metal, it went from 0.8 to 1.9 N/m with the mesh and the thickness.", "The moments are sizes, for each element's outermost atoms, however deep those lie. Each is within a sphere whose radius is about 0.4 of its atom's shortest bond, so a change in that bond at the face changes the value by that alone.", "The cut leaves half of one plane on each side, and a face that ends in a whole plane can have very different values.", "The cut breaks 9.9 Ag–F (2.18 to 2.28 Å) and 9.9 Cu–F (1.93 to 2.10 Å) bonds per nm², for the two new faces together.", "The slab's atoms weren't shaken in DFT, so any distortion that orders the orbitals at the face may have been missed. In our tests with a U on six faces whose ions have a choice of orbitals, shaking lowered two surface energies, by 12 and 23%.", "The slab is bare and stoichiometric. A learned potential (PET-OMat) chose its cut and starting positions, from which r²SCAN relaxed it, with its middle held. A reconstruction may have been missed, and no other thickness was tried.", "The remaining notes are on the crystal's structure and ground state.", "Without a U, r²SCAN can turn an insulating oxide or halide with moments into a metal.", "r²SCAN can give a metal moments that are too large, or that the real one lacks, and can choose the wrong order."], "caution": "Some of these results are doubtful; see the notes after them.", "values": {"surface_energy_J_per_m2": 0.72, "work_function_eV": 6.65, "tensile_surface_stress_averaged_over_directions_N_per_m": -0.3, "outer_atoms_move_out_from_slab_middle_A": {"Cu": -1.11, "Ag": -0.81}, "moment_within_spheres_of_topmost_atoms_μB": {"Ag": 0.47, "Cu": 0.73, "Ni": 1.65}, "their_moment_within_spheres_in_the_crystal_μB": {"Ag": 0.37, "Cu": 0.89, "Ni": 1.64}}, "structure": {"cell": {"a": 6.631, "b": 6.781, "c": 6.378}, "sites": [["Ag", "2a", 0, 0, 0], ["Cu", "2d", 0, 0, 0.5], ["Ni", "4l", 0, 0.5, 0.2597], ["F", "4i", 0, 0.322, 0], ["F", "4j", 0, 0.3091, 0.5], ["F", "8o", 0.2049, 0, 0.2861]], "relaxed_in": "r²SCAN", "starting_structure": "a calculated one from the Alexandria database", "slab": {"atoms": 72, "thickness_A": 14.2, "surface_cell": {"a": 6.38, "b": 9.48, "gamma": 90.0}}}, "ground_state": {"method": "r²SCAN", "program": "dft", "energy_above_hull_meV_per_atom": 38, "magnetic_order": "ferrimagnetic"}, "notes_on_the_results": {"notes": ["Relaxing forms new Cu–F bonds of 2.05 Å in place of severed ones.", "It moves Cu atoms by up to 1.2 Å, so the values are of a face that has rearranged, and may no longer end as it was cut.", "In r²SCAN+U (U = 2.4 eV on Ni) the crystal is a metal. Here it's relaxed and cut without the U, which our slabs keep only for closed shells, or for magnets with a clear gap. The slab's d or f electrons may still have settled in other orbitals than the crystal's, which isn't checked directly.", "Another cut of this face gives 0.6 J/m², as the mean of its two sides.", "The remaining notes are on the crystal's structure and ground state.", "The ground state's Fermi level lies about 0.3 eV below a gap of about 0.3 eV, with 1 hole between them for every 12 atoms."]}, "run_times": {"this_property": ["The learned potential PET-OMat, first guess at the structure, which DFT may not use (12 atoms): 10 s on 4 vCPUs (AMD EPYC).", "The learned potential PET-OMat, screening and relaxations of candidate slabs, 3 runs (at most 96 atoms): from 2.5 min (1 face) to 6.0 min (13 faces) on 16 vCPUs (AMD EPYC), summing to 11 min.", "r²SCAN relaxation in a fixed cell, 4 runs (spin-polarised, cell with vacuum, 5 steps): from 1.8 min (48 atoms, 36 k-points) to 5.8 min (72 atoms, 24 k-points) on 16 vCPUs (Intel Xeon), summing to 13 min.", "r²SCAN single point, 8 runs (spin-polarised): from 97 s (12 atoms, 1,620 k-points) to 6.0 min (48 atoms, 72 k-points, cell with vacuum) on 16 vCPUs (Intel Xeon), summing to 28 min.", "Together these used 14 vCPU-hours.", "These runs were for 4 cuts of its faces together."]}}